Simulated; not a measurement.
{"formula": "Mg2Pd4GaSn", "space_group": "R-3m", "property": "Mössbauer parameters", "of": {"nucleus": "119Sn"}, "method": {"name": "r²SCAN", "program": "dft", "known_error": "In our tests its isomer shifts missed 27 measured ones by 0.12 mm/s on average, and its splittings were typically a quarter off, and too large for tin(II)."}, "notes": ["The parameters are for atoms at rest. Velocities are for the γ ray of 23.87 keV. The splitting has the sign of eQVzz, for the excited level's tabulated quadrupole moment Q of −132 mb (Stone, IAEA, INDC(NDS)-0833, 2021).", "The isomer shift is against CaSnO₃ or SnO₂, from the density at the nucleus by a straight line that is fitted to the measured shifts of 27 sites. How well it ranks similar crystals hasn't been tested.", "Spin–orbit coupling is left out, which can move the gradients at and beside Sn. In our tests it moved some heavy elements' by next to nothing, and Bi's in Bi₂Se₃ by over half."], "structure": {"cell": {"a": 4.465, "c": 21.976}, "sites": [["Mg", "6c", 0, 0, 0.2502], ["Pd", "6c", 0, 0, 0.1188], ["Pd", "6c", 0, 0, 0.3713], ["Ga", "3a", 0, 0, 0], ["Sn", "3b", 0, 0, 0.5]], "relaxed_in": "r²SCAN", "starting_structure": "a calculated one from the Alexandria database"}, "values": {"sites": {"Sn": {"isomer_shift_mm_per_s": 1.4, "quadrupole_splitting_mm_per_s": 0.07, "Vzz_1e21_V_per_m2": -0.79, "asymmetry": 0, "Vzz_axis": "along c (towards a neighbouring Pd)"}}}, "ground_state": {"method": "r²SCAN", "program": "dft", "energy_above_hull_meV_per_atom": 4, "magnetic_order": "none"}, "notes_on_the_results": {"notes": ["By Löwdin's projections, Sn's valence shell holds 1.43 s and 3.29 p electrons, of which the p orbital along the axis of Vzz holds 1.11 electrons, and the two across it 1.09 each on average. These counts move charge from anions to cations, so they compare only between sites with like neighbours, and to about 0.03 electron. In our tests an imbalance of under 0.2 electron followed the gradient poorly. In a few test crystals an s electron was worth about +3.6 mm/s of shift, and a p electron −0.4."]}, "run_times": {"this_property": ["r²SCAN single point with electric field gradients (8 atoms, 2,916 k-points): 15 s on 16 vCPUs (AMD EPYC).", "r²SCAN single point with electric field gradients (8 atoms, 1,372 k-points): 24 s on 4 vCPUs (AMD EPYC).", "r²SCAN single point (8 atoms, 864 k-points): 22 s on 4 vCPUs (AMD EPYC).", "Together these used 7.1 vCPU-minutes."]}}